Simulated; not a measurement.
{"formula": "Ca4TiSn3Si4O20", "space_group": "P-1", "property": "effective masses", "method": {"name": "r²SCAN without spin–orbit coupling or phonons, as the bare bands' conductivity masses, averaged over each edge's carriers at 300 K", "program": "The DFT code and BoltzTraP2 26.3.1"}, "notes": ["A carrier's mass is the harmonic mean over directions.", "The distance to the next band is the least at one k-point, among the states within 0.1 eV of the edge.", "A density-of-states mass gives the effective density of states at 300 K, and can lie under the conductivity mass where a band isn't parabolic.", "Values are capped at 50 mₑ. A heavier mass is only rough, and the interpolation's noise can make it far too light.", "The calculated cell is nearly 2 copies of a smaller one. That folds the bands, so the next band can be the same one, brought from another wavevector.", "The remaining notes are on the crystal's structure and ground state.", "In a wide-gap oxide of Ti, V, Nb, Ta, Mo or W, the gap in r²SCAN is typically 0 to 15% below the measured edge of absorption, by our tests."], "caution": "Some of these results are doubtful; see the notes after them.", "values": {"electron_mass_mₑ": "over 50", "electron_masses_by_direction_mₑ": {"at 11° from [11−1]": "over 50", "at 18° from [101]": "over 50", "at 10° from [1−1−1]": "over 50"}, "electron_density_of_states_mass_mₑ": 19, "effective_density_of_conduction_states_at_300_K_per_cm3": 2.1e+21, "distance_to_the_next_conduction_band_eV": 0.27, "hole_mass_mₑ": 4.9, "hole_masses_by_direction_mₑ": {"at 6° from the normal to the bc plane": 2.2, "at 7° from [011]": 8.3, "at 5° from [01−1]": 26}, "hole_density_of_states_mass_mₑ": 9.2, "effective_density_of_valence_states_at_300_K_per_cm3": 7e+20, "distance_to_the_next_valence_band_eV": 0.01}, "structure": {"cell": {"a": 6.658, "b": 7.944, "c": 7.902, "alpha": 67.85, "beta": 86.32, "gamma": 86.91}, "sites": [["Ca", "2i", 0.1036, 0.5569, 0.223], ["Ca", "2i", 0.373, 0.9601, 0.2853], ["Ti", "1a", 0, 0, 0], ["Sn", "1h", 0.5, 0.5, 0.5], ["Sn", "2i", 0.2491, 0.7506, 0.7521], ["Si", "2i", 0.1252, 0.1924, 0.5571], ["Si", "2i", 0.3745, 0.3048, 0.9438], ["O", "2i", 0.03, 0.2343, 0.3591], ["O", "2i", 0.0423, 0.8577, 0.2705], ["O", "2i", 0.1196, 0.8013, 0.9593], ["O", "2i", 0.2071, 0.473, 0.9015], ["O", "2i", 0.2135, 0.3899, 0.5326], ["O", "2i", 0.2704, 0.1128, 0.9724], ["O", "2i", 0.2952, 0.0277, 0.5956], ["O", "2i", 0.3768, 0.7119, 0.5386], ["O", "2i", 0.4508, 0.6505, 0.2225], ["O", "2i", 0.472, 0.264, 0.14]], "relaxed_in": "r²SCAN", "starting_structure": "a calculated one from the Materials Project"}, "ground_state": {"method": "r²SCAN", "program": "dft", "energy_above_hull_meV_per_atom": 1, "magnetic_order": "none"}, "notes_on_the_results": {"notes": ["Electrons: 56 mₑ at 11° from [11−1], 220 at 18° from [101] and 390 at 10° from [1−1−1], with a harmonic mean of 120. Their density-of-states mass, with all bands and valleys, is 19.2 mₑ. At the edge's own wavevector, the next band lies 0.37 eV higher. Among the states within 0.1 eV of the edge, that vertical distance falls to about 0.27 eV."], "on_the_method": {"known_error": "We have no test on bands as narrow as its electrons' and holes', whose masses depend strongly on the functional, and whose real carriers often hop as small polarons."}}, "run_times": {"this_property": ["r²SCAN single point with band energies, 5 runs (32 atoms, 24 k-points): from 22 s (bands at 82 k-points) to 43 s (bands at 320 k-points) on 16 vCPUs (AMD EPYC), summing to 3.0 min.", "BoltzTraP2, band interpolation and Boltzmann transport (32 atoms, 9 bands, 563 irreducible k-points): 8 s on 4 vCPUs (AMD EPYC).", "Together these used 48 vCPU-minutes."]}}